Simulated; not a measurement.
{"formula": "YScO2Se", "space_group": "P2_1/m", "property": "point defect", "of": {"defect": "O on Se's site"}, "method": {"name": "DD-RSH-CAM supercell at one k-point, with the atoms held where r²SCAN left them after a search in PBEsol, and corrected for its size", "program": "VASP 6.6.1, with our DFT code for the band gap and the permittivities, and pydefect 0.10.1 for the correction"}, "notes": ["Charges from +2 to −2 were calculated, in a supercell of 60 atoms whose images lie 10.1 Å apart. There, at one mean-value k-point, away from Γ, VASP relaxed 17 defect structures with PBEsol, and then, with r²SCAN, the best at each charge that the defect held. A relaxation stops, often at its first step in the second functional, once it is predicted to gain under 4 meV more in the first or 8 meV in the second, and that gain is counted. One that runs out of steps may have up to 50 meV left. The size correction (after Kumagai and Oba) uses a static permittivity of 11 to 21 by axis.", "VASP then ran DD-RSH-CAM on four of the defect's structures and on the perfect cell, with the atoms held. Those are the states that were stable in r²SCAN or might become so, and the hybrid hasn't tested any other charge. The valence-band top is the perfect cell's highest level, moved by r²SCAN's step from its k-point to the true top, and the gap of 3.8 eV is DD-RSH-CAM's by our DFT code. DD-RSH-CAM's share of exact exchange falls from 100% at short range to 19% at long range, which is the inverse of the crystal's electronic permittivity, and is half way between at 0.4 Å.", "An electron that might trap itself beside it wasn't sought.", "The remaining notes are on the crystal's structure and ground state.", "The gap in r²SCAN is typically 20 to 30% too narrow, by our tests."], "caution": "Some of these results are doubtful; see the notes after them.", "values": {"stable_charges": null, "transition_levels": null}, "structure": {"cell": {"a": 6.378, "b": 3.935, "c": 7.322, "beta": 110.66}, "sites": [["Y", "2e", 0.1879, 0.25, 0.4343], ["Sc", "2e", 0.1562, 0.25, 0.9269], ["O", "2e", 0.9691, 0.25, 0.1038], ["O", "2e", 0.9861, 0.25, 0.6333], ["Se", "2e", 0.5328, 0.25, 0.2551]], "relaxed_in": "r²SCAN", "starting_structure": "a calculated one from the Alexandria database"}, "ground_state": {"method": "r²SCAN", "program": "our DFT code", "energy_above_hull_meV_per_atom": 5, "magnetic_order": "none"}, "notes_on_the_results": {"notes": ["Its levels in DD-RSH-CAM aren't settled, since at a charge of +1 a carrier has a wide orbital, which in so small a cell gains up to 0.3 eV too much by exchange with itself.", "Counting from the valence-band top, the study from r²SCAN's energies, in HSE06's gap of 3.2 eV, has (+1/0) at 0.20 eV; (0/−1) at 2.83 eV. That puts (+1/0) 3.05 eV and (0/−1) 0.41 eV below HSE06's conduction-band bottom. That study's energy at a charge of +1 isn't plain r²SCAN's, whose self-interaction tends to spread a carrier. The trapped hole's energy is taken from its orbital, as calculated in the same structure without that carrier.", "These further numbers aren't settled. By DD-RSH-CAM's own states, at +1, 0, −1 and −2, (+1/0) lies 0.29 eV above the valence-band top, and (0/−1) lies 0.53 eV below the conduction-band bottom. The energy of so spread a hole depends on the cell. At its one k-point, the perfect crystal's highest filled level lies 0.18 eV below the valence-band top, and the hole gains up to 0.34 eV by exchange with itself."], "on_the_method": {"known_error": "This sort of defect wasn't checked systematically, but donors' levels deeper than 0.1 eV were 0.4 eV from measured ones on average, and anion vacancies' 0.2 eV."}}, "run_times": {"this_property": ["Our DFT code, r²SCAN DFPT permittivity and Born charges with their ground state (10 atoms, 54 k-points, further k-points of its own for the field's response): 19 s on 16 vCPUs (AMD EPYC).", "Our DFT code, RPA@r²SCAN dielectric matrix at one q-point with its ground state (10 atoms, 4 k-points, 717 empty bands, 150 eV screening cutoff): 13 s on 16 vCPUs (AMD EPYC).", "Our DFT code, DD-RSH-CAM single point (10 atoms, 54 k-points): 57 s on 16 vCPUs (AMD EPYC).", "Our DFT code, DD-RSH-CAM's screened stand-in single point with band energies (10 atoms, 54 k-points, bands at 3 k-points): 69 s on 16 vCPUs (AMD EPYC).", "Our DFT code, r²SCAN single point (10 atoms, 54 k-points): 9 s on 4 vCPUs (AMD EPYC).", "Our DFT code, HSE06 single point with band energies (10 atoms, 54 k-points, bands at 3 k-points): 46 s on 16 vCPUs (AMD EPYC).", "Our DFT code, r²SCAN single point with band energies (10 atoms, 120 k-points, bands at 4 k-points): 12 s on 4 vCPUs (AMD EPYC).", "Our DFT code, r²SCAN DFPT Γ-point phonons, permittivity and Born charges with their ground state (10 atoms, 54 k-points, further k-points of its own for the field's response): 26 s on 16 vCPUs (AMD EPYC).", "pydefect, finite-size charge corrections, 22 runs: 2 to 4 s each on 4 vCPUs, summing to 50 s.", "Its runs, timed or not, include those on the perfect crystal, and the semilocal search for the defect's structures."]}}